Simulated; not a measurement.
{"film": "amorphous InGaZnO₄ of low density (5.24 g/cm³)", "defect": "an oxygen vacancy", "method": "Plane-wave PAW DFT in VASP 6.6.1, with the potentials In_d, Ga_d_GW, Zn, O and H, at 450 eV, in a periodic amorphous cell of about 72 metal atoms, made self-consistent at the one k-point (¼, ¼, ¼). Each run begins with a rough one in PBEsol, which in a charged cell gives a BRMIX warning, as it starts from neutral atoms. Every run is a single point at a structure that r²SCAN relaxed in our DFT code, in a cell that a learned potential had quenched. A defect's structure is a minimum from a search about one site. It needn't be the lowest there, nor its charge the stable one. The cell has one defect for about 100 O, and a uniform background cancels any charge. Its O are matched to the perfect film's by the least movement, which also names any vacant site, and a distance from the defect is from the nearest of that site and its H. The O K edge is the absorption of X-rays by one O's 1s electron, in the dipole approximation, as the mean of three polarisations. The cell is made self-consistent, without spin, with a whole 1s electron or half of one taken from that O and from the cell, in the meta-GGA r²SCAN or LAK. With that density held, the empty levels are found at four special k-points. A line's energy is its level, plus the cost in total energy of the whole hole in the same functional, plus one constant for each method, which puts crystalline ZnO's highest peak at 537.6 eV, the median of seven published spectra, which span 1.1 eV. Lines are Gaussians, 1 eV wide at half height, and there are no vibrations or excitations of a second electron. Everything is for 528 to 548 eV. The edge is where the cross-section first reaches 0.25 Mb, the mean energy is weighted by it, and a peak is a maximum that stands out by 3% of the highest. An initial-state shift is the depth of r²SCAN's 1s level with no hole, less the mean in the perfect cell. For that, the levels of the half of the atoms that lie furthest from the defect are aligned with the perfect cell's. The O is the hydroxyl's, or at a vacancy the one within 4 Å whose level the vacancy changes most, up or down. It's compared with the O at the same site of the perfect film. A film's spectrum would be the mean over all its O. In, Ga and Zn count as bonded to O within 2.65, 2.35 and 2.5 Å, and to H within 2.45, 2.2 and 2.25, and H to O within 1.3.", "film's_making": "The film is modelled by 8 cubic, periodic and stoichiometric cells of 168 atoms, with no surface and no hydrogen of their own. A learned potential cooled each from a melt, at 10 K/ps from 1,900 to 700 K, in a swollen box that it then released, which left it less dense, with wider voids. r²SCAN relaxed the cells to zero pressure, though a cube keeps a shear stress of about 1 GPa, and aged them: it put a vacancy (neutral, and +2) or a proton at each O, or a hydride beside each metal atom, relaxed, undid that and relaxed again, and kept any form that was over 0.04 eV lower with no O–O or metal–metal bond. A wider search can still find lower ones. A sputtered or ALD film isn't made so, and its structure may differ.", "known_errors": "At three sites in r²SCAN with a whole hole, a 3×3×3 mesh in place of the four k-points changed the cross-section by 1% on average, and moved the edge and peaks by at most 0.1 eV, though a faint peak can come or go. No larger cell was tried, and no second code has repeated a spectrum.", "lab_check": "Six measured peaks of crystalline β-Ga₂O₃, In₂O₃ and Mg(OH)₂ were compared with our nearest ones. On the scale that we had fixed beforehand, from the highest peaks of ZnO and MgO, r²SCAN's with a whole hole were 1.0 eV off on average, or 30% of the peaks' spacing, which misses our bar of 15%. That matched different peaks of MgO, so after seeing the spectra we set the scale here on ZnO alone. On it the miss is 0.5 eV (15%) with a whole hole in either functional, which is no fresh test. Half a hole does as well on the oxides, but gives no separate first peak in the hydroxide. The heights weren't checked, and we found no measured spectrum of a film like these or of a defect.", "series": "O K edges: oxygen vacancies in amorphous InGaZnO₄ of low density (5.24 g/cm³)", "cell": {"name": "cell 1, site 125", "atoms_with_no_defect": "In24 Ga24 Zn24 O96", "side_Å": 13.43, "film's_density_g/cm³": 5.24}, "charge": "0", "metals_about_the_vacant_site_in_the_perfect_film": "GaZn2", "atoms_within_4_Å_of_the_defect_or_described_below,_by_their_numbers_in_this_cell,_xyz_in_Å": "the vacant site: 0.00 0.00 0.00; Ga 44: 0.82 1.11 -0.42; Zn 56: 0.48 -1.44 0.56; Zn 62: -2.12 -0.75 -0.74; O 100: -0.94 -2.31 -0.60; O 102: -1.35 -0.43 -2.46; O 136: -0.20 2.35 -1.61; O 159: 1.54 2.30 0.78; Zn 66: -0.14 -2.01 -2.44; O 156: -0.21 -2.32 2.16; O 112: 2.64 1.35 -1.40; O 114: 1.32 -0.74 -2.92; O 111: 1.96 -2.66 -0.10; In 8: -0.08 1.06 -3.35; O 108: -3.57 -0.17 0.25; Zn 68: 3.10 -0.49 -1.94; O 154: -2.12 0.04 3.05; Ga 27: 0.95 3.15 2.22", "O": "atom 136", "is": "the most changed O within 4 Å", "neighbours_(and_how_many_O_each_metal_has)": "Ga at 1.89 Å (4 O), Ga at 2.00 Å (3 O), In at 2.16 Å (5 O)", "from_the_defect_Å": 2.86, "in_the_perfect_film": "Ga at 1.87 Å (4 O), Ga at 1.90 Å (4 O), In at 2.23 Å (6 O)", "moved_from_there_Å": 0.17, "initial-state_shift_in_r²SCAN_eV": 0.14, "of_which_the_change_from_the_perfect_film_eV": -0.34, "absorption_in_the_perfect_film": {"cross-section_in_Mb_at_every_0.5_eV_from_528_eV": {"r²SCAN, whole hole": "0.00 0.00 0.00 0.00 0.00 0.00 0.01 0.05 0.11 0.25 0.60 1.03 1.21 1.25 1.20 1.05 0.99 0.89 0.80 0.74 0.65 0.55 0.46 0.44 0.46 0.49 0.52 0.48 0.40 0.36 0.31 0.26 0.25 0.28 0.32 0.34 0.30 0.27 0.29 0.34 0.36", "r²SCAN, half a hole": "0.00 0.00 0.00 0.00 0.00 0.01 0.03 0.07 0.13 0.25 0.43 0.67 0.90 1.09 1.20 1.24 1.20 1.15 1.15 1.14 1.01 0.78 0.65 0.60 0.60 0.65 0.64 0.58 0.54 0.47 0.37 0.32 0.34 0.37 0.38 0.36 0.32 0.33 0.36 0.37 0.37", "LAK, whole hole": "0.00 0.00 0.00 0.00 0.00 0.00 0.01 0.05 0.11 0.29 0.66 1.02 1.22 1.32 1.21 1.03 0.91 0.77 0.73 0.71 0.63 0.51 0.43 0.43 0.44 0.48 0.52 0.45 0.38 0.35 0.30 0.26 0.26 0.30 0.33 0.31 0.27 0.26 0.30 0.33 0.35"}, "peaks_in_eV_(and_Mb)": {"r²SCAN, whole hole": "534.6 (1.25), 541.0 (0.52), 545.4 (0.34)", "r²SCAN, half a hole": "535.5 (1.24), 540.7 (0.66), 545.0 (0.38)", "LAK, whole hole": "534.5 (1.32), 540.9 (0.52), 545.0 (0.33)"}, "edge_eV": {"r²SCAN, whole hole": 532.49, "r²SCAN, half a hole": 532.52, "LAK, whole hole": 532.42}, "mean_energy_eV": {"r²SCAN, whole hole": 538.2, "r²SCAN, half a hole": 538.6, "LAK, whole hole": 538.13}}, "absorption_with_the_defect": {"cross-section_in_Mb_at_every_0.5_eV_from_528_eV": {"r²SCAN, whole hole": "0.00 0.00 0.00 0.00 0.00 0.01 0.07 0.17 0.35 0.72 1.03 1.11 1.00 0.81 0.72 0.72 0.76 0.78 0.69 0.62 0.64 0.69 0.70 0.66 0.59 0.52 0.46 0.40 0.36 0.33 0.31 0.31 0.33 0.33 0.31 0.28 0.27 0.28 0.31 0.34 0.37", "r²SCAN, half a hole": "0.00 0.00 0.00 0.00 0.01 0.04 0.10 0.20 0.35 0.55 0.77 0.97 1.07 1.01 0.89 0.87 0.95 0.95 0.88 0.77 0.78 0.89 0.90 0.86 0.78 0.68 0.60 0.53 0.48 0.42 0.40 0.41 0.40 0.38 0.35 0.32 0.31 0.33 0.34 0.38 0.41", "LAK, whole hole": "0.00 0.00 0.00 0.00 0.00 0.02 0.08 0.18 0.40 0.77 1.03 1.07 0.95 0.85 0.79 0.72 0.71 0.70 0.61 0.57 0.62 0.68 0.68 0.63 0.57 0.49 0.43 0.38 0.35 0.32 0.31 0.32 0.33 0.32 0.28 0.26 0.26 0.28 0.31 0.33 0.37"}, "peaks_in_eV_(and_Mb)": {"r²SCAN, whole hole": "533.4 (1.11), 536.3 (0.78), 538.8 (0.71)", "r²SCAN, half a hole": "534.0 (1.07), 536.2 (0.96), 538.7 (0.91)", "LAK, whole hole": "533.3 (1.09), 538.7 (0.69)"}, "edge_eV": {"r²SCAN, whole hole": 531.78, "r²SCAN, half a hole": 531.7, "LAK, whole hole": 531.71}, "mean_energy_eV": {"r²SCAN, whole hole": 538.11, "r²SCAN, half a hole": 538.4, "LAK, whole hole": 538.03}}, "change_from_the_perfect_film_eV": {"edge": {"r²SCAN, whole hole": -0.71, "r²SCAN, half a hole": -0.82, "LAK, whole hole": -0.71}, "mean energy": {"r²SCAN, whole hole": -0.09, "r²SCAN, half a hole": -0.2, "LAK, whole hole": -0.1}}, "run_times": ["r²SCAN ground state, with core levels and field gradients, in VASP, 2 runs (167 to 168 atoms): 683 to 1,159 s each on 16 vCPUs (AMD EPYC).", "r²SCAN single point with a core hole, and its absorption at that density, in VASP, 2 runs (167 to 168 atoms): 1,653 to 2,152 s each on 16 vCPUs (Intel Xeon).", "r²SCAN single point with half a core hole, and its absorption at that density, in VASP, 2 runs (167 to 168 atoms): 2,066 to 2,696 s each on 16 vCPUs (AMD EPYC, Intel Xeon).", "LAK single point with a core hole, and its absorption at that density, in VASP, 2 runs (167 to 168 atoms): 1,898 to 2,616 s each on 16 vCPUs (Intel Xeon).", "LAK ground state, with core levels and field gradients, in VASP, 2 runs (167 to 168 atoms): 884 to 1,158 s each on 16 vCPUs (AMD EPYC)."]}